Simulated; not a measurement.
{"formula": "LiAgPa2S6", "space_group": "R3", "property": "refractive index and optical absorption", "method": {"name": "r²SCAN by independent particles, moved to HSE06's gap, without excitons, local fields, phonons or spin–orbit coupling", "program": "dft", "known_error": "In our tests on 54 crystals with direct gaps over 1.2 eV, it missed the refractive index measured below the gap by 3% on average, while Abbe numbers were about a quarter too high, and absorption near the edge was often only half the measured."}, "notes": ["If p, d or f levels of Pa form a band edge, spin–orbit coupling mixes them, which can brighten a weak or forbidden transition, though not one that parity forbids. r²SCAN misplaces the f levels of Pa, so the transitions from or to them are unreliable.", "The onsets share the error of HSE06's gap. In our three tests on gaps that end in an empty f level, HSE06 without spin–orbit coupling lay 0 to 1.1 eV above the measured optical gap.", "Coordinates of k are in the reciprocal axes of the conventional cell.", "The remaining notes are on the crystal's structure and ground state.", "Few compounds of Pa have been made, so a missing competing phase is likelier than usual.", "r²SCAN puts Cu's and Ag's filled d levels too high, so such a compound's gap is typically 0.6 to 1.1 eV too narrow, and can close.", "With spin–orbit coupling a gap in r²SCAN is usually too narrow, so it needn't be nearer the real one than the gap without."], "caution": "Some of these results are doubtful; see the notes after them.", "structure": {"cell": {"a": 6.601, "c": 18.526}, "sites": [["Li", "3a", 0, 0, 0], ["Ag", "3a", 0, 0, 0.4957], ["Pa", "3a", 0, 0, 0.1883], ["Pa", "3a", 0, 0, 0.6851], ["S", "9b", 0.013, 0.3396, 0.268], ["S", "9b", 0.0307, 0.6844, 0.7652]], "relaxed_in": "r²SCAN", "starting_structure": "a calculated one from the Alexandria database"}, "values": {"refractive_index_at_long_wavelengths": 2.82, "electronic_permittivity": 7.96, "refractive_index_at_589_nm": 3.69, "refractive_index_at_589_nm_by_polarisation": {"across c": 3.63, "along c": 3.79}, "birefringence_at_long_wavelengths": 0.078, "birefringence_at_589_nm": 0.155, "abbe_number": null, "onset_of_direct_absorption_at_1_per_μm_eV": 2.17, "onset_above_band_gap_eV": 0.1, "onset_of_direct_absorption_at_10_per_μm_eV": 2.24, "direct_absorption_at_589_nm_per_μm": 0, "efficiency_of_an_ideal_solar_cell_0.5_μm_thick_by_direct_absorption_percent": 18.0}, "ground_state": {"method": "r²SCAN", "program": "dft", "energy_above_hull_meV_per_atom": 36, "magnetic_order": "none"}, "notes_on_the_results": {"notes": ["Every transition is moved up by 0.73 eV, which makes the least direct gap 2.17 eV, as in HSE06. The band gap in HSE06 is 2.07 eV, and without phonons nothing is absorbed between the two.", "The transition across r²SCAN's least direct gap, at a point near k = (0, 0, 0.2), is weak: its Kane energy 2|p|²/m is 0.25 eV, as a mean over polarisations (0.37 across c and 0.00 along c). The first transition at that point whose mean Kane energy is 1 eV or more lies 2.33 eV higher. But absorption is strong just above that gap, so the transition across the least direct gap doesn't describe the edge.", "The polarisations' onsets lie close together: their spread, from where one reaches 1 per μm to where all do, is 0.02 eV.", "Up to 9 eV, the mean ε₂, smoothed by 0.1 eV, has peaks of 11 at 2.5 eV, 6.6 at 3.4 eV and 7.8 at 5.8 eV.", "The mean index doesn't rise from 656 nm to 486, where it is 3.31 and 3.20, so it has no Abbe number.", "Sunlight (AM1.5G) offers 13.0 mA/cm² above the band gap of 2.07 eV, of which a film 500 nm thick on a mirror, with no reflection at its front, absorbs 11.1 by direct transitions. With only the radiative loss of a perfect absorber with that gap, a film's efficiency would be 18.0%.", "Spin–orbit coupling, which is left out, narrows the least direct gap by 0.20 eV, and may move the onsets by as much. The absorption at 589 nm could then be much stronger."]}, "run_times": {"this_property": ["HSE06 single point with band energies (10 atoms, 4×4×4 k-mesh, bands at 5 k-points): 91 s on 16 vCPUs (Intel Xeon).", "r²SCAN single point with independent-particle optics (10 atoms, 81 k-points, 110 bands, k·p interpolation between the k-points): 95 s on 4 vCPUs (Intel Xeon).", "r²SCAN single point with independent-particle optics (10 atoms, 81 k-points, 1 k-point for the optics, 40 empty bands): 36 s on 4 vCPUs (Intel Xeon).", "Together these used 33 vCPU-minutes."]}}